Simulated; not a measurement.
{"formula": "CdSiP2", "space_group": "I-42d", "property": "electronic permittivity and Born charges", "method": {"name": "HSE06 perturbation theory, with the ions held, on the structure from r²SCAN", "program": "dft", "known_error": "In our tests of HSE06 on 19 crystals without moments, the electronic permittivity was typically 2% from the measured one, and at worst 35% too low."}, "notes": ["The indices and the reflectance, at normal incidence, hold well below the gap and above the vibrations, and the polarisability is by Clausius and Mossotti's relation. A single permittivity is a mean over directions, and the single index and the reflectance follow from the mean electronic permittivity. The principal indices are listed lowest first, and the birefringence is their spread.", "Tensors have x along a and y in the plane of a and b, and a Born tensor is that of the atom at its site's listed position, with a row for each direction of the field.", "The structure's stability wasn't tested in HSE06.", "The remaining notes are on the crystal's structure and ground state.", "The gap in r²SCAN is typically 20 to 30% too narrow, by our tests."], "values": {"electronic_permittivity": 8.99, "refractive_index": 3.0, "principal_refractive_indices": [2.966, 3.014, 3.014], "birefringence": 0.048, "reflectance_below_the_gap": 0.25, "electronic_polarisability_Å3_per_formula_unit": 14.7, "electronic_permittivity_tensor": [[9.08, 0, 0], [0, 9.08, 0], [0, 0, 8.8]], "born_charges_e": [{"site": "Cd", "mean": 2.01, "tensor": [[2.18, -0.01, 0], [0.01, 2.18, 0], [0, 0, 1.67]]}, {"site": "Si", "mean": 2.3, "tensor": [[2.23, -0.11, 0], [0.11, 2.23, 0], [0, 0, 2.44]]}, {"site": "P", "mean": -2.16, "tensor": [[-2.15, 0, 0], [0, -2.26, 0.35], [0, 0.2, -2.06]]}]}, "measured": ["Measured: refractive index 3.414 (at 632.8 nm, in the basal plane, 300 K).", "Measured: refractive index 3.16 (at 1067 nm, in the basal plane, quoted index for the OPO signal beam).", "Measured: size of the birefringence 0.051 (chalcopyrite, at 2066 nm, 300 K).", "Measured: size of the birefringence 0.05 (at 1060 nm, optically negative).", "Measured: size of the birefringence 0.05 (chalcopyrite, single crystal, approximate)."], "structure": {"cell": {"a": 5.696, "c": 10.476}, "sites": [["Cd", "4a", 0, 0, 0], ["Si", "4b", 0, 0, 0.5], ["P", "8d", 0.2963, 0.25, 0.125]], "relaxed_in": "r²SCAN", "starting_structure": "a calculated one from the Open Quantum Materials Database"}, "ground_state": {"method": "r²SCAN", "program": "dft", "energy_above_hull_meV_per_atom": 0, "magnetic_order": "none"}, "run_times": {"this_property": ["HSE06 single point (8 atoms, 3×3×3 k-mesh): 11 s on 16 vCPUs (Intel Xeon).", "HSE06 DFPT permittivity and Born charges with their ground state (8 atoms, 3×3×3 k-mesh, 4×4×4 k-mesh for the field's response in a reduced basis, 3×3×3 k-mesh for the exact exchange in that response): 22 min on 16 vCPUs (Intel Xeon).", "Together these used 6.0 vCPU-hours."]}}